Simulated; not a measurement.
{"formula": "In3AsTe3", "space_group": "Cm", "property": "spin–orbit splittings at the band edges", "method": {"name": "r²SCAN with spin–orbit coupling", "program": "dft", "known_error": "In our tests on 11 semiconductors with no atom heavier than tellurium, r²SCAN's split-off energies were typically 5% under the measured ones (in Carrier and Wei, arXiv:cond-mat/0403409), while its gaps are usually too narrow, and its spin splittings have had only one test against measurement (Sakano et al., arXiv:1205.3005)."}, "notes": ["The bands, and so the gap, were made self-consistent with spin–orbit coupling, with no atom moved.", "Coordinates of k are in the reciprocal axes of the conventional cell.", "The remaining notes are on the crystal's structure and ground state.", "The ground state's two gaps alone don't show whether spin–orbit coupling has inverted the bands."], "caution": "Some of these results are doubtful; see the notes after them.", "structure": {"cell": {"a": 14.464, "b": 4.342, "c": 7.576, "beta": 99.46}, "sites": [["In", "2a", 0, 0, 0], ["In", "2a", 0.2426, 0, 0.7737], ["In", "2a", 0.4944, 0, 0.5207], ["As", "2a", 0.4293, 0, 0.8245], ["Te", "2a", 0.1902, 0, 0.1024], ["Te", "2a", 0.6896, 0, 0.5344], ["Te", "2a", 0.9117, 0, 0.3128]], "relaxed_in": "r²SCAN+rVV10", "starting_structure": "a calculated one, made by putting other elements into a structure from the Materials Project or the Crystallography Open Database and relaxing it with the learned potential PET-OMat"}, "values": {"r²SCAN_gap_without_the_coupling_eV": 0.13, "r²SCAN_gap_with_the_coupling_eV": 0.07, "valence_top_at": "near k = (0.05, 0, −0.01)", "conduction_bottom_at": "near k = (0.02, 0, −0.01)", "valence_spin_splitting_meV": 19, "valence_spin_splitting_coefficient_α_eV_Å": 1.6, "conduction_spin_splitting_meV": 27, "conduction_spin_splitting_coefficient_α_eV_Å": 1.3}, "ground_state": {"method": "r²SCAN+rVV10", "program": "dft", "energy_above_hull_meV_per_atom": 8, "magnetic_order": "none"}, "notes_on_the_results": {"notes": ["In so narrow a gap the coupling may have inverted the bands, which this calculation doesn't check.", "r²SCAN's gap with the coupling, 0.07 eV, is well under HSE06's with spin–orbit coupling, 0.36, which can make the spin splittings many times too large.", "Without the coupling, the valence edge at Γ has three levels within 805 meV. With it, the second pair of levels there lies 582 meV lower than the first, and the third 1.10 eV lower. The closest fit to one threefold level has a split-off energy of 609 meV. That doesn't count as a value, since levels so far apart may be unrelated, and fit by chance.", "Without the coupling, the conduction edge isn't a threefold level that lies clear of the other bands, so it gets no split-off energy.", "Spins at the valence edge: the band's two branches lie 19 meV apart. The edge lies 0.021 Å⁻¹ from Γ, where time reversal makes them meet, and 6.9 meV higher than the band there. Near Γ they part by 2αk, with a linear coefficient α of 1.65 eV Å along [0 1 0], 0.60 roughly along [3 0 −1], and next to nothing at right angles to both. The spins keep mostly to one axis, along [2 0 −1]. Their component along it makes up 94% of their squared length, with each direction of k weighted by its splitting squared. But the spin–orbit field that splits the branches keeps less to one axis than the spins do, since they follow it more fully along some axes than along others. The field's share, which is the largest α² over the sum of α² along α's three principal axes, is 88%, and counts as the overall share.", "Spins at the conduction edge: the band's two branches lie 27 meV apart. The edge lies 0.012 Å⁻¹ from Γ, where time reversal makes them meet, and 7.3 meV lower than the band there. Near Γ they part by 2αk, with a linear coefficient α of 1.34 eV Å along [0 1 0], 1.23 along [1 0 −3], and next to nothing at right angles to both. The spins mix Rashba's pattern with Dresselhaus's. Their component along any one axis makes up at most 60% of their squared length, with each direction of k weighted by its splitting squared. But the spin–orbit field that splits the branches keeps less to one axis than the spins do, since they follow it more fully along some axes than along others. The field's share, which is the largest α² over the sum of α² along α's three principal axes, is 54%, and counts as the overall share.", "The remaining notes are on the crystal's structure and ground state.", "In r²SCAN+rVV10, a gap as narrow as this crystal's is often half the real one, or less."]}, "run_times": {"this_property": ["r²SCAN single point, 2 runs (7 atoms): 14 s (48 k-points) and 20 s (160 k-points) on 4 vCPUs.", "r²SCAN single point with band energies (7 atoms, 96 k-points, bands at 141 k-points): 20 s on 16 vCPUs (AMD EPYC).", "r²SCAN single point with band energies, 2 runs (7 atoms, 96 k-points, bands at 16 k-points): 35 s each on 4 vCPUs (Intel Xeon).", "r²SCAN+SOC single point with band energies (7 atoms, 72 k-points, with a search for the band edges): 2.4 min on 16 vCPUs (AMD EPYC).", "Together these used 50 vCPU-minutes."]}}